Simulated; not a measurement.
{"formula": "SrMg5Au2", "space_group": "Immm", "property": "Bader charges", "method": {"name": "r²SCAN, with Bader's analysis of the density", "program": "our DFT code", "known_error": "In our tests on over 100 crystals, our DFT code's and VASP's mean charges of an element differed by 0.01 e in the median, and by about 0.3 e at most, in perchlorates, where our DFT code's match a calculation with all the electrons."}, "notes": ["Sites are numbered by element in the order of the structure's list, and are given only where an element's atoms differ by 0.05 e or more.", "A Bader charge is not an oxidation state: in a salt it's usually smaller, and in an alloy it also counts how the atoms share the space.", "Our own script averages the atoms' charges, and gives any maximum of the density on a bond between two like atoms of a non-metal or metalloid to those atoms.", "Electrons between the atoms, as in an electride, count as an atom's unless the density has a maximum there.", "The values leave out spin–orbit coupling."], "structure": {"cell": {"a": 4.359, "b": 8.275, "c": 10.519}, "sites": [["Sr", "2a", 0, 0, 0], ["Mg", "2d", 0.5, 0, 0.5], ["Mg", "8l", 0, 0.1846, 0.3376], ["Au", "4j", 0.5, 0, 0.245]], "relaxed_in": "r²SCAN", "starting_structure": "a calculated one from the Alexandria database"}, "values": {"mean_charges_e": {"Sr": 1.38, "Mg": 1.15, "Au": -3.57}, "charges_of_unlike_sites_e": {"Mg1": 1.11, "Mg2": 1.16}, "mean_basin_volumes_Å3": {"Sr": 21.9, "Mg": 12.0, "Au": 53.8}}, "ground_state": {"method": "r²SCAN", "program": "our DFT code", "energy_above_hull_meV_per_atom": 13, "magnetic_order": "none"}, "run_times": {"this_property": ["Our DFT code, r²SCAN single point with Bader charges (8 atoms, 540 k-points): 30 s on 4 vCPUs (AMD EPYC)."]}}